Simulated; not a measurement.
{"formula": "Sm2InGe2", "space_group": "P4/mbm", "property": "phonon-limited electrical resistivity", "method": {"name": "Harmonic phonons and their coupling to the electrons by linear response in r²SCAN, without spin–orbit coupling, and then the Boltzmann equation, whose result our own script scales to the converged plasma energy", "program": "our DFT code", "known_error": "In our tests it gave 0.35 to 1.6 times the measured resistivities of 37 compounds, and typically 0.85 times, but no crystal in those tests has 4f moments."}, "notes": ["The mesh of phonons stands for a supercell 14 Å wide. The electrons' smearing of 0.4 eV, with which the phonons were calculated, can hide a weak charge-density wave. For the sums over the Fermi surface, the phonons and their coupling were interpolated onto a much denser mesh.", "The resistivity that is given without an axis is the inverse of the conductivity's mean over directions, the mean free path is a mean too, and the plasma energy a root mean square.", "The 4f moments of Sm, which would scatter the carriers too, are left out.", "In our tests on 20 superconductors, λ in r²SCAN was typically 1.5 times the value inferred from experiment.", "The remaining notes are on the crystal's structure and ground state.", "Sm is calculated as trivalent, with its 4f electrons held in the core, so their moment and levels are left out. Its PAW file is pslibrary's, regenerated with an added f projector that was set by agreement with VASP."], "caution": "Some of these results are doubtful; see the notes after them.", "values": {"resistivity_300K_microohm_cm": 51, "resistivity_by_axis_300K_microohm_cm": {"a": 65, "c": 36}, "resistivity_rise_300K_percent_per_K": 0.35, "resistivity_77K_microohm_cm": 9.9, "resistivity_of_8nm_wire_along_best_of_three_axes_300K_microohm_cm": 50, "current_weighted_mean_free_path_300K_nm": 4.5, "drude_lifetime_300K_fs": 7.8, "electronic_thermal_conductivity_by_wiedemann_franz_300K_W_per_m_K": 14, "plasma_energy_eV": 3.5, "plasma_energy_by_axis_eV": {"a": 3.2, "c": 4.0}, "root_mean_square_fermi_speed_1e6_m_per_s": 0.52, "states_of_both_spins_at_fermi_level_per_eV_per_atom": 0.41, "electron_phonon_coupling_lambda": 0.54, "transport_electron_phonon_coupling": 0.55, "phonon_energy_below_which_half_of_the_transport_coupling_lies_meV": 11, "phonon_energy_below_which_half_of_the_resistivity_at_77K_lies_meV": 10}, "structure": {"cell": {"a": 7.458, "c": 4.288}, "sites": [["Sm", "4g", 0.1795, 0.6795, 0], ["In", "2b", 0, 0, 0.5], ["Ge", "4h", 0.3811, 0.8811, 0.5]], "relaxed_in": "r²SCAN", "starting_structure": "a measured one from the Crystallography Open Database"}, "ground_state": {"method": "r²SCAN", "program": "our DFT code", "energy_above_hull_meV_per_atom": 0, "magnetic_order_without_4f_moments": "none"}, "notes_on_the_results": {"notes": ["In μΩ cm, the resistivity is 1207 times the transport coupling, λ_tr, over the square of the plasma energy in eV, times 0.98 for how fully 300 K excites the phonons, and times 0.97 for the rest: the current favours the states that scatter least, and the bands change within kT of the Fermi level. The rise with temperature and the value at 77 K are by Ziman's formula, which at 77 K lay 10 to 80% above the full Boltzmann equation in our tests.", "The wire is a square one along c, the best of three directions at right angles, whose walls scatter every electron diffusely. Wires in other directions may differ: in our two tests on cubic metals, they gave up to 7% more in NiAl, and about twice as much in ReO₃.", "The mean free path isn't scaled to the converged plasma energy, and its convergence with the mesh for the Fermi surface wasn't checked. With an eighth of the points on the mesh for the Fermi surface, the resistivity comes out within 1%, and the wire's differs by 1%. The full mesh's density of states is within 3% of the converged one. The phonons' own mesh wasn't refined. At q = (0.5, 0, 0) and q = (0.5, 0, 0.5) in the reciprocal axes of the cell that is given, where a distortion would double the primitive cell, the phonons are merely interpolated, so an instability there could be missed."]}, "run_times": {"this_property": ["Our DFT code, r²SCAN single point, 2 runs (10 atoms): 8 s (54 k-points) and 43 s (384 k-points) on 4 vCPUs (Intel Xeon).", "Our DFT code, r²SCAN relaxation (10 atoms, 160 k-points, 2 steps): 5 s on 16 vCPUs (AMD EPYC).", "Our DFT code, r²SCAN DFPT electron–phonon coupling with its ground state, Boltzmann resistivity and Eliashberg equations (10 atoms, 64 k-points, 8-point q-mesh, 1,728-point fine k- and q-mesh): 44 min on 60 vCPUs (Intel Xeon).", "Together these used 44 vCPU-hours."]}}